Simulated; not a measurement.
{"formula": "TaN", "space_group": "P-6m2", "property": "plasma frequency and Fermi velocity", "method": {"name": "r²SCAN", "program": "The DFT code and BoltzTraP2 26.3.1", "known_error": "In our tests on 28 metals, its plasma frequencies missed the measured ones by 13% in the median and were mostly too high, most of all in the magnets Fe and FeSn, at 1.7 and 2.6 times the measured."}, "notes": ["The remaining notes are on the crystal's structure and ground state.", "A real form can lie above another if it is made at high pressure or temperature. DFT can also misrank two forms, as r²SCAN puts rutile above anatase, and hcp Co above bcc."], "caution": "Some of these results are doubtful; see the notes after them.", "values": {"plasma_frequency_eV": null, "rms_fermi_velocity_1e5_m_per_s": null, "resistivity_times_mean_free_path_1e-16_ohm_m2": null}, "structure": {"cell": {"a": 2.936, "c": 2.885}, "sites": [["Ta", "1a", 0, 0, 0], ["N", "1d", "1/3", "2/3", 0.5]], "relaxed_in": "r²SCAN", "starting_structure": "a measured one from the Crystallography Open Database"}, "ground_state": {"method": "r²SCAN", "program": "dft", "energy_above_hull_meV_per_atom": 22, "magnetic_order": "none"}, "notes_on_the_results": {"notes": ["BoltzTraP2 interpolated the bands from 1632 irreducible k-points. The sums over the Fermi surface are at 300 K, without spin–orbit coupling. The plasma frequency is Drude's, unscreened. All electrons are taken to have one mean free path λ, which isn't calculated. Correlations that make electrons heavier are left out. The figures below failed a check, so they are only a guide, and aren't given as values.", "The plasma frequency is 1.02 eV in the ab plane and 0.78 along c, with a root mean square of 0.95. The root-mean-square velocity is 3.72 × 10⁵ m/s.", "The resistivity times λ is 204 × 10⁻¹⁶ Ω m² in the ab plane and 394 along c, with a harmonic mean of 243.", "These figures aren't settled: between the two densest k-meshes that were used, the lowest, the middle and the highest plasma frequency differ by 0.07, 0.06 and 0.06 eV, and their root mean square by 6%.", "The remaining notes are on the crystal's structure and ground state.", "The crystal lies 22 meV per atom above another structure of this formula, a measured one (COD 2106407) in space group P-62m."]}, "run_times": {"this_property": ["r²SCAN single point with band energies, 5 runs (2 atoms, 2,366 k-points): from 3 s (bands at 270 k-points) to 8 s (bands at 1,632 k-points) on 4 vCPUs (AMD EPYC), summing to 24 s.", "BoltzTraP2, band interpolation and Boltzmann transport, 3 runs (2 atoms): from 5 s (2 bands, 270 irreducible k-points) to 30 s (2 bands, 1,632 irreducible k-points) on 4 vCPUs (AMD EPYC), summing to 42 s.", "Together these used 4.4 vCPU-minutes."]}}